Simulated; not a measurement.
{"formula": "C6H8N4O4", "space_group": "Cc", "property": "relaxed structure and formation energy", "method": {"name": "r²SCAN+rVV10", "program": "dft", "known_error": "On molecular and organic crystals with hydrogen in our tests, none with a Hubbard U, it put 14 formation energies 0.1 eV per atom below their measured enthalpies, and made volumes 5% too small, on average. Its competing phases and elements may have used any of our builds. Put on one zero, their energies agreed within 0.13 meV per atom in nine of ten, but about one magnetic run in fifty ended in another state."}, "notes": ["The hull is built from a list of measured and predicted phases of these elements, in the same method. Most of those were relaxed by a learned potential and then loosely by DFT, which in a few left the potential's cell as it was.", "The formation energy leaves out zero-point energy, which matters with so much hydrogen, and in our tests those of compounds rich in N–H bonds lay 0.06 to 0.19 eV per atom below their measured enthalpies.", "The cohesive energy is relative to free atoms, and not to free molecules.", "An organic compound can lie far above the hull and still keep, since its bonds change only over high barriers.", "The groups are judged by their atoms' distances, and leave out bonds to metals.", "A label such as C1 counts that element's sites, in the structure's order.", "The formation energy is relative to graphite, H₂ molecules, O₂ molecules and N₂ molecules.", "In a crystal of molecules, the gap in r²SCAN+rVV10 was typically 35 to 45% narrower than by G₀W₀ in our tests."], "structure": {"cell": {"a": 6.228, "b": 15.57, "c": 7.908, "beta": 94.8}, "sites": [["C", "4a", 0, 0.0085, 0], ["C", "4a", 0.0303, 0.0801, 0.4947], ["C", "4a", 0.1499, 0.0625, 0.9325], ["C", "4a", 0.2054, 0.1125, 0.4203], ["C", "4a", 0.3108, 0.4592, 0.5878], ["C", "4a", 0.3212, 0.0266, 0.8581], ["H", "4a", -0.0017, 0.3084, 0.5618], ["H", "4a", 0.1375, 0.1319, 0.9361], ["H", "4a", 0.1673, 0.2915, 0.728], ["H", "4a", 0.2434, 0.1801, 0.4127], ["H", "4a", 0.3197, 0.3413, 0.4661], ["H", "4a", 0.4413, 0.064, 0.8005], ["H", "4a", 0.4193, 0.3767, 0.05], ["H", "4a", 0.4666, 0.0863, 0.2861], ["O", "4a", 0.1067, 0.2744, 0.0264], ["O", "4a", 0.2139, 0.4925, 0.1784], ["O", "4a", 0.3164, 0.291, 0.2566], ["O", "4a", 0.4687, 0.2085, 0.7682], ["N", "4a", 0.1002, 0.3385, 0.6507], ["N", "4a", 0.1293, 0.286, 0.1827], ["N", "4a", 0.2669, 0.3755, 0.5656], ["N", "4a", 0.3439, 0.0589, 0.3531]], "relaxed_in": "r²SCAN+rVV10", "before_relaxation": {"source": "a measured one from the Crystallography Open Database", "space_group": "Cc", "cell": {"a": 6.363, "b": 15.97, "c": 8.043, "beta": 92.15}, "sites": [["C", "4a", 0, 0.0123, 0], ["C", "4a", 0.0303, 0.0732, 0.495], ["C", "4a", 0.1504, 0.0646, 0.9314], ["C", "4a", 0.2024, 0.1058, 0.419], ["C", "4a", 0.3122, 0.4548, 0.5891], ["C", "4a", 0.3194, 0.0293, 0.8575], ["H", "4a", 0.0265, 0.317, 0.5788], ["H", "4a", 0.1359, 0.1225, 0.9359], ["H", "4a", 0.1506, 0.3013, 0.747], ["H", "4a", 0.2214, 0.1634, 0.4133], ["H", "4a", 0.352, 0.3459, 0.5235], ["H", "4a", 0.419, 0.0634, 0.8099], ["H", "4a", 0.4343, 0.3911, 0.0431], ["H", "4a", 0.4668, 0.0805, 0.2679], ["O", "4a", 0.0981, 0.2733, 0.0375], ["O", "4a", 0.2092, 0.497, 0.1727], ["O", "4a", 0.3064, 0.2894, 0.2514], ["O", "4a", 0.471, 0.2109, 0.7799], ["N", "4a", 0.1054, 0.3392, 0.6629], ["N", "4a", 0.1237, 0.2842, 0.1878], ["N", "4a", 0.2739, 0.3737, 0.5765], ["N", "4a", 0.3426, 0.0538, 0.3532]]}}, "values": {"formation_energy_eV_per_atom": -0.243, "energy_above_hull_meV_per_atom": 383, "cohesive_energy_eV_per_atom": 4.58, "band_gap_eV": 2.43, "gap_is_direct": false, "least_direct_gap_eV": 2.48, "density_g_per_cm3": 1.74, "volume_Å3_per_atom": 8.68, "magnetic_order": "none", "covalent_groups_of_non_metals_per_formula_unit": {"C6H8N3O": 1, "NO3": 1}, "dimensions_of_bonding": 0, "is_polar": true, "nearest_neighbours_Å": {"H–N": 1.02, "C–H": 1.08, "C–O": 1.23, "O–N": 1.25, "C–C": 1.38}, "neighbours": {"C1": "3 C (1 at 1.39, 1 at 1.40 and 1 at 1.50 Å)", "C2 and C3": "1 H at 1.08 Å and 2 C at 1.38 to 1.40 Å (C–C–C 119°)", "C4 and C6": "1 H at 1.08 Å, 1 N at 1.34 Å and 1 C at 1.38 Å (N–C–C 120°)", "C5": "1 O at 1.23 Å, 1 N at 1.34 Å (O–C–N 124°) and 1 C at 1.50 Å", "H1 and H3": "1 N at 1.02 Å, facing 1 O at 2.28 to 2.33 Å (N–H···O 137 to 141°)", "H2, H4, H6 and H7": "1 C at 1.08 Å", "H5": "1 N at 1.03 Å, facing 1 O at 1.83 Å (N–H···O 159°)", "H8": "1 N at 1.06 Å, facing 1 N at 1.83 Å (N–H···N 159°)", "O1, O3 and O4": "1 N at 1.25 to 1.26 Å", "O2": "1 C at 1.23 Å", "N1": "2 H at 1.02 Å (106° apart) and 1 N at 1.41 Å", "N2": "3 O (1 at 1.25 and 2 at 1.26 Å)", "N3": "1 H at 1.03 Å, 1 C at 1.34 Å and 1 N at 1.41 Å (C–N–N 119°)", "N4": "1 H at 1.06 Å and 2 C at 1.34 Å (C–N–C 122°)"}, "lowest_mixture_of_other_formulas": [{"formula": "NH4HCO3", "space_group": "Pccn", "share_of_atoms": 0.455, "formation_energy_eV_per_atom": -0.965, "structure_is_from": "the Materials Project"}, {"formula": "NH4CH2O2N", "space_group": "Ibam", "share_of_atoms": 0.25, "formation_energy_eV_per_atom": -0.731, "structure_is_from": "the Materials Project"}, {"formula": "C", "share_of_atoms": 0.204}, {"formula": "N2", "space_group": "P4_2/mnm", "share_of_atoms": 0.091, "formation_energy_eV_per_atom": -0.047, "structure_is_from": "the Materials Project"}], "energy_above_that_mixture_meV_per_atom": 383}, "measured": ["The calculation began from the structure of COD 7225826 (CrystEngComm, 2016, doi:10.1039/C6CE00969G).", "Measured: volume 9.28 Å³/atom (290 K, diffraction)."], "notes_on_the_results": {"notes": ["DFT reaches this structure both by itself and after a learned potential has taken the relaxation's first steps. No distortion of lower symmetry was looked for, except any that an order of spins or orbitals brings, so the crystal may be unstable against one.", "Its volume ends 6% smaller than in the measured structure from which it began. The calculation leaves out thermal and zero-point expansion.", "The strongest bonds, judged by their lengths, form separate C₆H₈ON₃ and NO₃ groups, and the shortest contact between those is H–O at 1.83 Å. Between atoms other than H it is O–N at 2.81 Å.", "Another structure of this formula, a measured one (COD 2100163) in space group C2/c, made of separate C₃H₄O₂N₂ molecules, lies 289 meV per atom below the crystal. That structure has a formation energy of −0.532 eV per atom and 8.4 Å³ per atom, and is listed with 44 atoms in its primitive cell. On its own mesh of k-points, that structure's gap is 4.4 eV in r²SCAN+rVV10.", "The relaxed crystal is itself among the listed phases, and the Materials Project or the COD lists a sample in its space group.", "No moments survive from a start with parallel spins.", "The band gap is indirect, from the zone-boundary point k = (0, 1, 0) to the zone-boundary point k = (0.5, 0.5, 0). The least direct gap lies at the zone-boundary point k = (0, 1, 0). Here k is in the reciprocal axes of the conventional cell."]}, "run_times": {"relaxation_and_ground_state": ["The learned potential PET-MAD, first guess at the structure, which DFT may not use (44 atoms): 33 s on 4 vCPUs (Intel Xeon).", "r²SCAN+rVV10 single point, 2 runs (44 atoms, 24 k-points, spin-polarised): 18 s each on 16 vCPUs (Intel Xeon).", "r²SCAN+rVV10 relaxation, 4 runs (44 atoms): from 20 s (108 k-points, 2 steps) to 41 s (24 k-points, 16 steps) on 16 vCPUs (Intel Xeon), summing to 1.9 min.", "r²SCAN+rVV10 single point with band energies, 3 runs (44 atoms, 24 k-points): from 13 s (bands at 23 k-points) to 22 s (bands at 70 k-points) on 16 vCPUs (Intel Xeon), summing to 48 s.", "Together these used 55 vCPU-minutes."]}}